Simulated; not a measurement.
{"formula": "Cs8Ni3O8", "space_group": "C2/m", "property": "refractive index and optical absorption", "method": {"name": "r²SCAN+U+rVV10 by independent particles, moved to HSE06's gap, without excitons, local fields, phonons or spin–orbit coupling", "program": "dft", "known_error": "We have no test on magnets, and in our tests on 54 other crystals with direct gaps over 1.2 eV, it missed the refractive index measured below the gap by 3% on average."}, "notes": ["In a magnet one shift for all transitions is crude, and those within an ion's own shell, which colour many such crystals, are missing.", "The onsets share the error of HSE06's gap. In our tests on 44 magnetic insulators of 3d metals, HSE06 missed the measured gap, mostly an edge of absorption, by 0.7 eV on average, and was usually too wide.", "The remaining notes are on the crystal's structure and ground state.", "In our tests on oxides, the gap in r²SCAN with a U missed measured ones by 0.5 eV on average, and was about as often too wide as too narrow.", "r²SCAN+U+rVV10 can choose the wrong magnetic order, or give one to a crystal that really has none."], "structure": {"cell": {"a": 20.298, "b": 5.989, "c": 8.324, "beta": 105.34}, "sites": [["Cs", "4i", 0.1048, 0, 0.4714], ["Cs", "4i", 0.1687, 0, 0.9662], ["Cs", "4i", 0.3057, 0, 0.7042], ["Cs", "4i", 0.4786, 0, 0.2518], ["Ni", "2a", 0, 0, 0], ["Ni", "4i", 0.3117, 0, 0.2925], ["O", "4i", 0.015, 0, 0.8101], ["O", "4i", 0.2327, 0, 0.3395], ["O", "4i", 0.3259, 0, 0.0955], ["O", "4i", 0.3873, 0, 0.4675]], "relaxed_in": "r²SCAN+U+rVV10 (U = 2.4 eV on Ni)", "starting_structure": "a calculated one from the Alexandria database"}, "values": {"refractive_index_at_long_wavelengths": 1.81, "electronic_permittivity": 3.29, "refractive_index_at_589_nm": 1.89, "refractive_index_at_589_nm_by_polarisation": {"along b": 1.73, "at 40° from a": 1.9, "at 24° from c": 2.03}, "birefringence_at_long_wavelengths": 0.224, "birefringence_at_589_nm": 0.305, "abbe_number": null, "onset_of_direct_absorption_at_1_per_μm_eV": 2.67, "onset_above_band_gap_eV": 0.02, "onset_of_direct_absorption_at_10_per_μm_eV": 3.58, "direct_absorption_at_589_nm_per_μm": 0, "efficiency_of_an_ideal_solar_cell_0.5_μm_thick_by_direct_absorption_percent": 5.6}, "ground_state": {"method": "r²SCAN+U+rVV10", "program": "dft", "energy_above_hull_meV_per_atom": 19, "magnetic_order": "antiferromagnetic"}, "notes_on_the_results": {"notes": ["Every transition is moved up by 1.17 eV, which makes the least direct gap 2.67 eV, as in HSE06. That is also its band gap, to within 0.02 eV.", "The transition across r²SCAN+U+rVV10's least direct gap is weak: its Kane energy 2|p|²/m is 0.05 eV, as a mean over polarisations. That is summed over the 2 transitions within about 0.03 eV of the lowest. The first transition at that point whose mean Kane energy is 1 eV or more lies 2.10 eV higher.", "Some polarisation reaches 1 per μm at 2.67 eV, and at 3.97 eV all of them do, a spread of 1.30 eV. The first polarisation lies at 35° from a and the last at 28° from b, 86° apart. In between, the strongest absorption falls back to 0.06 per μm, at 3.79 eV.", "Up to 10 eV, the mean ε₂, smoothed by 0.1 eV, has 6 peaks, of which the lowest in energy and the most prominent are 1.8 at 3.6 eV, 4.0 at 4.8 eV, 2.1 at 6.2 eV and 2.3 at 7.0 eV.", "The mean index rises by 0.1059 from 656 to 486 nm, for an Abbe number of 8.4, which doesn't count, since the crystal absorbs at or near those wavelengths.", "Sunlight (AM1.5G) offers 4.5 mA/cm² above the band gap of 2.65 eV, of which a film 500 nm thick on a mirror, with no reflection at its front, absorbs 2.6. With only the radiative loss of a perfect absorber with that gap, a film's efficiency would be 5.6%."]}, "run_times": {"this_property": ["HSE06 single point with band energies (38 atoms, 6 k-points, bands at 6 k-points, spin-polarised): 1.8 min on 32 vCPUs (Intel Xeon).", "r²SCAN+U+rVV10 single point with independent-particle optics (38 atoms, 50 k-points, 380 bands, k·p interpolation between the k-points, spin-polarised): 12 min on 16 vCPUs (Intel Xeon).", "r²SCAN+U+rVV10 single point with independent-particle optics (38 atoms, 50 k-points, 1 k-point for the optics, 87 empty bands, spin-polarised): 4.2 min on 16 vCPUs (Intel Xeon).", "Together these used 5.2 vCPU-hours."]}}